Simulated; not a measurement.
{"formula": "Ca2Nb2O7", "space_group": "C2/m", "property": "elastic stiffness", "method": {"name": "r²SCAN, from the stresses under strains of about 1% with the atoms relaxed, at 0 K", "program": "dft", "known_error": "In our tests of r²SCAN on semiconductors and insulators without moments, the bulk modulus was typically 6% from the measured one (167 crystals), and the shear modulus 4%, mostly too high (57)."}, "notes": ["The constants are the independent ones, in Voigt's notation, with x along a and y in the plane of a and b.", "The first three moduli are a polycrystal's, as Hill's means of Reuss's and Voigt's bounds, and they give the sound speeds and the Debye temperature. The hydrostatic bulk modulus is a single crystal's, in the limit of zero pressure. The minimum conductivity is Cahill's estimate of what vibrations alone would carry in the same solid fully disordered, at high temperature, and isn't the crystal's.", "An elastically stable crystal can still have unstable vibrations.", "The remaining notes are on the crystal's structure and ground state.", "In a wide-gap oxide of Ti, V, Nb, Ta, Mo or W, the gap in r²SCAN is typically 0 to 15% below the measured edge of absorption, by our tests."], "values": {"bulk_modulus_GPa": 92.4, "shear_modulus_GPa": 30.4, "young_modulus_GPa": 82.1, "poisson_ratio": 0.35, "elastically_stable": true, "elastic_constants_GPa": {"C11": 184, "C12": 76.3, "C13": 84.2, "C22": 101, "C23": 72.4, "C33": 127, "C44": 37.2, "C55": 41.7, "C66": 31.9, "C15": -12.6, "C25": 18.7, "C35": -0.2, "C46": 13.1}, "density_g_per_cm3": 3.57, "hydrostatic_bulk_modulus_GPa": 87.2, "bulk_modulus_bounds_GPa": [87.2, 97.6], "shear_modulus_bounds_GPa": [26.5, 34.2], "universal_anisotropy_index": 1.6, "bulk_over_shear_modulus": 3.04, "young_moduli_along_x_y_z_GPa": [103, 42.4, 66.8], "linear_compressibilities_along_x_y_z_per_TPa": [0.54, 7.96, 2.97], "longitudinal_sound_speed_km_per_s": 6.1, "transverse_sound_speed_km_per_s": 2.92, "mean_sound_speed_km_per_s": 3.28, "debye_temperature_K": 388, "minimum_lattice_thermal_conductivity_W_per_m_K": 1.0}, "measured": ["Measured on Ca2Nb2O7 (P21): density 4.39 g/cm³.", "Measured on Ca2Nb2O7 (phase not stated): density 4.39 g/cm³."], "structure": {"cell": {"a": 6.793, "b": 9.64, "c": 5.471, "beta": 101.02}, "sites": [["Ca", "4g", 0, 0.312, 0], ["Nb", "4i", 0.2532, 0, 0.3938], ["O", "2c", 0, 0, 0.5], ["O", "4i", 0.4321, 0, 0.7093], ["O", "8j", 0.2298, 0.1592, 0.2078]], "relaxed_in": "r²SCAN", "starting_structure": "a calculated one from the Alexandria database"}, "ground_state": {"method": "r²SCAN", "program": "dft", "energy_above_hull_meV_per_atom": 30, "magnetic_order": "none"}, "notes_on_the_results": {"notes": ["The remaining notes are on the crystal's structure and ground state.", "The crystal lies 30 meV per atom above another structure of this formula, in space group Pna2_1."]}, "run_times": {"this_property": ["r²SCAN relaxation in a fixed cell for the elastic constants, 9 runs (11 atoms, 120 k-points): from 7 s (4 steps) to 19 s (5 steps) on 16 vCPUs (AMD EPYC), summing to 1.8 min."]}}